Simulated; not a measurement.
{"material": "amorphous Al₆₂Si₃₈ oxynitride with 12% N", "family": "silicate glasses and oxynitrides", "design": {"base": "Si", "second": "Al", "second_percent": 62, "third": null, "third_percent": 0, "fourth": null, "fourth_percent": 0, "nitrogen": 12}, "nominal_atomic_percent": {"Al": 23.9, "N": 7.37, "O": 54.08, "Si": 14.65}, "method": "One cell of this glass, which learned potentials quenched from the melt and DFT then relaxed. One cell's values scatter about the glass's. Springs kept the hot anions from pairing. So fast a quench leaves more disorder than a real glass has, and the composition may really crystallise or unmix. VASP then calculated the cells in r²SCAN+rVV10 at one k-point, without spin. A cell counts as relaxed if no force is over 0.15 eV/Å. A learned potential proposes how the ions follow a strain or a field, and directions in which it slides are pinned. That can leave one cell's modulus a fifth too high. The moduli are Voigt's averages, an upper bound. Neighbours are counted within 1.32 times the cation's usual distance to its three nearest anions, and their means are over the cations. The mean bond length averages each kind of bond's median. The formation energy is from the elements' crystals and molecules, whose runs had their own cutoff and k-meshes, with no correction. The electrons' responses are plain r²SCAN's. The spectrum is of independent electrons on a finer mesh, with the empty bands raised by HSE06's shift. Tauc's line is fitted where α is 30,000 to 200,000 per cm, and no gap is given where it ends well below the cells' lowest transitions. The index is at 633 nm, from ε∞ in a finite field, with that spectrum's dispersion.", "check_against_measurements": {"summary": "Against measurements on dense films and bulk glasses of oxides and oxynitrides, this method's mean error, and its root-mean-square error in a change, were: density 1% low and 5% (45 cases); Young's modulus 18% low and 21% (29 cases); index 1% high and 3% (34 cases); dielectric constant κ 3% low and 37% (76 cases); Tauc gap 13% low and 23% (31 cases, and 1 with no value). Over amorphous materials of all sorts, they were 1% high and 2% for 50 bond lengths, and 1% high and 13% for 53 coordination numbers. No formation energy or thermal conductivity was compared.", "properties": {"density": {"bar": "met", "least_change_taken_as_resolved": "12%"}, "Young's modulus": {"bar": "missed, with an error in a change of 21% (23% among films), against a bar of 11% and 64% for predicting no change", "least_change_taken_as_resolved": "26%"}, "refractive index": {"bar": "missed, with an error in a change of 4.1% among films, against a bar of 3.5% and 19% for predicting no change", "least_change_taken_as_resolved": "7%"}, "dielectric constant κ": {"bar": "missed, with an error in a change of 37% (45% among films), against a bar of 15% and 90% for predicting no change", "least_change_taken_as_resolved": "45%"}, "Tauc gap": {"bar": "missed, with an error in a change of 23%, against a bar of 9% and 39% for predicting no change", "least_change_taken_as_resolved": "26%"}, "mean bond length": {"bar": "missed, with an error in a change of 2.7% among films, against a bar of 2% and 22% for predicting no change", "least_change_taken_as_resolved": "4%"}, "mean coordination number": {"bar": "missed, with an error in a change of 13% (15% among films), against a bar of 10% and 69% for predicting no change", "least_change_taken_as_resolved": "17%"}}}, "atoms_in_the_cell": {"Al": 23, "N": 7, "O": 52, "Si": 14}, "density_g_per_cm3": 2.937, "youngs_modulus_gpa": 124.923, "mean_coordination": 4.27, "mean_bond_length_angstrom": 1.758, "formation_energy_ev_per_atom": -2.843, "static_dielectric_constant": 7.723, "refractive_index": 1.675, "tauc_gap_ev": 5.578, "bulk_modulus_gpa": 107.316, "shear_modulus_gpa": 47.827, "electronic_dielectric_constant": 2.763, "hse06_gap_between_levels_at_gamma_ev": 4.841, "failures": [], "structure_from_the_learned_potential": {"cubic_cell_side_angstrom": 10.314, "positions_angstrom": {"Al": [[4.79, 5.028, 5.404], [1.293, 9.111, 1.622], [7.018, 4.226, 1.273], [0.472, 5.867, 0.52], [7.173, 3.759, 6.535], [3.484, 0.273, 1.067], [9.978, 2.53, 7.692], [0.156, 1.068, 9.779], [2.211, 3.069, 0.289], [3.919, 2.212, 5.698], [7.694, 8.55, 4.873], [0.055, 5.286, 3.409], [9.913, 8.241, 9.706], [4.038, 8.404, 8.465], [4.776, 7.846, 5.141], [9.572, 2.859, 4.853], [7.24, 1.447, 9.309], [6.323, 1.216, 2.067], [3.005, 5.71, 3.37], [3.273, 9.659, 6.29], [3.327, 0.373, 3.688], [1.742, 4.508, 5.983], [6.532, 9.517, 7.197]], "N": [[7.036, 5.679, 2.528], [3.402, 6.899, 9.457], [1.174, 1.673, 8.36], [3.195, 1.553, 10.159], [1.819, 5.685, 7.4], [8.244, 2.314, 5.986], [7.873, 5.303, 7.404]], "O": [[8.997, 4.472, 4.196], [3.762, 4.219, 9.05], [3.883, 2.128, 3.773], [9.475, 3.852, 8.714], [3.758, 6.487, 4.746], [5.557, 8.757, 9.469], [9.496, 6.252, 9.646], [1.296, 8.611, 3.323], [2.995, 3.565, 1.749], [6.931, 0.446, 0.507], [6.569, 4.456, 4.951], [1.558, 5.028, 4.222], [8.271, 2.966, 1.444], [4.86, 7.035, 1.656], [7.324, 4.971, 10.072], [2.792, 0.859, 5.535], [0.581, 7.585, 0.783], [7.904, 6.633, 5.045], [7.052, 8.328, 1.453], [6.997, 10.057, 5.525], [8.24, 8.806, 9.523], [3.854, 9.236, 4.586], [9.773, 6.842, 3.262], [7.246, 1.329, 3.53], [4.808, 0.324, 2.22], [0.294, 9.864, 0.268], [4.935, 8.845, 6.811], [0.52, 2.366, 0.704], [3.202, 10.022, 8.157], [7.567, 8.126, 6.832], [5.628, 6.492, 6.225], [10.191, 2.435, 3.285], [10.296, 4.633, 1.771], [5.699, 2.989, 1.872], [0.543, 7.345, 5.602], [2.514, 6.323, 1.806], [6.046, 2.757, 9.388], [5.637, 1.923, 5.615], [3.396, 3.912, 5.791], [6.534, 0.608, 8.043], [8.961, 1.432, 8.951], [0.431, 8.093, 8.171], [5.538, 4.014, 7.149], [4.434, 4.629, 3.497], [1.645, 4.784, 10.005], [3.031, 8.83, 0.861], [2.21, 0.351, 2.3], [9.225, 9.091, 4.402], [3.904, 2.098, 7.635], [2.697, 8.085, 6.861], [0.43, 3.297, 6.113], [6.19, 7.972, 3.877]], "Si": [[2.679, 5.463, 8.864], [6.297, 7.231, 2.352], [4.884, 3.234, 8.402], [0.092, 8.029, 4.172], [3.468, 7.236, 0.823], [8.517, 5.105, 8.983], [7.042, 1.338, 5.131], [1.273, 7.316, 7.064], [7.61, 5.343, 4.055], [4.252, 3.254, 2.668], [7.227, 6.566, 6.6], [2.773, 1.232, 8.574], [9.832, 2.993, 1.825], [6.903, 9.098, 0.022]]}}, "structure_relaxed_by_dft": {"cubic_cell_side_angstrom": 10.319, "positions_angstrom": {"Al": [[4.79, 5.024, 5.411], [1.289, 9.121, 1.626], [7.026, 4.227, 1.271], [0.477, 5.875, 0.525], [7.168, 3.755, 6.54], [3.483, 0.269, 1.064], [9.997, 2.54, 7.705], [0.159, 1.071, 9.787], [2.225, 3.082, 0.288], [3.91, 2.208, 5.699], [7.697, 8.553, 4.88], [0.058, 5.299, 3.414], [9.919, 8.243, 9.717], [4.041, 8.401, 8.469], [4.773, 7.843, 5.147], [9.576, 2.865, 4.854], [7.25, 1.455, 9.316], [6.321, 1.207, 2.061], [3.012, 5.699, 3.37], [3.279, 9.66, 6.296], [3.331, 0.364, 3.686], [1.739, 4.507, 5.984], [6.532, 9.524, 7.199]], "N": [[7.048, 5.686, 2.525], [3.404, 6.898, 9.462], [1.174, 1.667, 8.358], [3.195, 1.556, 10.164], [1.817, 5.687, 7.402], [8.236, 2.312, 5.977], [7.878, 5.302, 7.407]], "O": [[9.007, 4.483, 4.201], [3.748, 4.207, 9.05], [3.881, 2.117, 3.773], [9.504, 3.871, 8.712], [3.76, 6.484, 4.742], [5.556, 8.757, 9.482], [9.505, 6.264, 9.654], [1.299, 8.621, 3.328], [3.008, 3.581, 1.747], [6.935, 0.449, 0.506], [6.572, 4.47, 4.958], [1.559, 5.033, 4.227], [8.289, 2.976, 1.436], [4.862, 7.037, 1.656], [7.335, 4.976, 10.075], [2.785, 0.851, 5.537], [0.585, 7.593, 0.789], [7.911, 6.642, 5.052], [7.052, 8.344, 1.461], [6.99, 10.061, 5.526], [8.247, 8.807, 9.534], [3.861, 9.238, 4.588], [9.774, 6.854, 3.271], [7.24, 1.316, 3.525], [4.805, 0.321, 2.217], [0.288, 9.871, 0.27], [4.942, 8.845, 6.815], [0.536, 2.374, 0.697], [3.214, 10.024, 8.161], [7.561, 8.131, 6.839], [5.624, 6.494, 6.229], [10.201, 2.444, 3.286], [10.311, 4.642, 1.777], [5.71, 2.982, 1.873], [0.541, 7.354, 5.611], [2.513, 6.324, 1.812], [6.058, 2.765, 9.383], [5.632, 1.929, 5.616], [3.389, 3.908, 5.794], [6.542, 0.6, 8.061], [8.969, 1.457, 8.964], [0.443, 8.1, 8.185], [5.528, 4.018, 7.145], [4.44, 4.616, 3.509], [1.647, 4.79, 10.016], [3.026, 8.833, 0.861], [2.21, 0.349, 2.298], [9.232, 9.107, 4.415], [3.903, 2.094, 7.635], [2.709, 8.084, 6.873], [0.422, 3.303, 6.122], [6.192, 7.972, 3.881]], "Si": [[2.677, 5.466, 8.866], [6.302, 7.233, 2.352], [4.88, 3.231, 8.401], [0.093, 8.041, 4.18], [3.468, 7.238, 0.824], [8.53, 5.113, 8.983], [7.037, 1.338, 5.131], [1.281, 7.317, 7.072], [7.616, 5.351, 4.056], [4.259, 3.246, 2.671], [7.226, 6.567, 6.608], [2.772, 1.225, 8.581], [9.853, 3.002, 1.82], [6.906, 9.106, 0.023]]}}, "run_times": ["melt and quench on the learned potential PET-MAD-S 1.6 (with VASP's single points, to correct its pressure), 6 runs (96 to 101 atoms): 6,275 to 7,413 s each on 4 vCPUs (AMD EPYC).", "r²SCAN+rVV10 relaxation in VASP, 6 runs (96 to 101 atoms): 145 to 464 s each on 16 vCPUs (AMD EPYC, Intel Xeon).", "r²SCAN response to a field in VASP, 4 runs (96 to 101 atoms): 623 to 1,029 s each on 16 vCPUs (AMD EPYC).", "r²SCAN+rVV10 force constants in VASP, 4 runs (96 to 101 atoms): 347 to 610 s each on 16 vCPUs (AMD EPYC, Intel Xeon).", "r²SCAN+rVV10 elastic constants in VASP, 6 runs (96 to 101 atoms): 498 to 995 s each on 16 vCPUs (AMD EPYC, Intel Xeon).", "HSE06 levels in VASP, 4 runs (96 to 101 atoms): 78 to 165 s each on 16 vCPUs (AMD EPYC, Intel Xeon).", "r²SCAN optical spectrum in VASP, 4 runs (96 to 101 atoms): 408 to 548 s each on 16 vCPUs (AMD EPYC)."]}